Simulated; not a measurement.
{"property": "formation energy and charge levels of a defect in a 2D semiconductor or insulator", "host": "monolayer WSe₂ (2H)", "formula": "WSe2", "defect": "an adatom of Nb", "symbol": "Nb_ad", "series": ["Adatoms on monolayer WSe₂, with what is put in changing", "Monolayers with Nb as an adatom, with the host changing"], "method": "Plane-wave PAW DFT in our DFT code, on a free-standing monolayer that repeats only in its plane, with no symmetry and no vibrations. r²SCAN+rVV10 made 109 rough relaxations in a cell of 48 sites at one k-point, from different sites, remade bonds, random moves and net spins, and from the lowest neutral shapes among 120 relaxations in the learned potential PET-MAD and in another. r²SCAN+rVV10 relaxed the lowest few at each charge in the main cell of 108 sites at Γ, and HSE06, which has no dispersion here, relaxed the lowest few of those, and each charge's shape at the next. r²SCAN+rVV10 also tried HSE06's lowest. rev-vdW-DF2 relaxed only r²SCAN+rVV10's lowest, or failing that HSE06's. Each of these three functionals has its own lattice, which is held. Forces were brought under 0.025 eV/Å. The charges from −2 to +2 were tried. The screened hybrid is a single point on HSE06's structure. It is r²SCAN with a share of exact exchange that follows the sheet's calculated screening, from 6% at short range to 100% at long range. Spin–orbit coupling is only in the values that name it, which are single points with any moment along the normal. Each listed charge's lowest state in the main cell was tested by our DFT code's search for lower electronic states. A charged cell is corrected to a lone defect by our own form of the dielectric-slab correction (after Komsa and others, Phys. Rev. X 4, 031044), with r²SCAN+rVV10's static polarisabilities and the far atoms' potentials.", "lab_check_and_known_error": "This kind missed its lab check for levels, sites and ionisation energies, and passed it for the type of doping. The levels were measured by tunnelling in Mo and W dichalcogenides on substrates, while these sheets are free, and are themselves uncertain by 0.1 to 0.35 eV. With spin–orbit shifts added, HSE06's one-electron levels missed 21 measured depths by 0.30 eV on average (14% of the gap, against a mark of 10%), mostly by being shallower, and ordered 87% of clearly different pairs rightly. Its charge transition levels missed 12 by 0.29 eV (15%), the screened hybrid's by 0.27 (14%), and both ordered only 55% rightly. HSE06 had the measured type of doping in 24 of 26 cases, and the site, shape or spin in 10 of 14, some of them measured on thicker crystals, and two hosts' ionisation energies missed by 3% on average. Before doubtful measurements were set aside those were 25 of 29, 10 of 15 and, for three hosts, 6%. No formation energy was checked against a measurement. In r²SCAN+rVV10, and mostly in Mo and W dichalcogenides, a cell about twice as large moved formation energies and levels by 0.02 eV on average (under 1% of the mean energy or gap), though a shallow carrier's can move by 0.2. In that functional VASP repeated 49 formation energies to 0.02 eV on average (0.7% of their mean size), and 99 levels to under 0.01 eV (0.3% of the gap). In 59 cases from across this kind, a search with three times the starts found an HSE06 state that was over 0.1 eV lower (4% of a typical gap) at 10 of 195 charges, by up to 0.85 eV, though at none in a Mo or W dichalcogenide.", "definitions": "A defect counts as named while its guests stay near their sites and no other atom leaves its own by most of a bond. Other defects of the same atoms, such as swaps, weren't searched in full. Charge transition levels are thermodynamic, between the lowest shapes and spins found at each charge, and include the weakly screened energy of charging a sheet in vacuum. Of the band gaps, only the screened hybrid's and G₀W₀'s have that energy too, so a level just beyond another method's edge (a negative depth) can be inside a free sheet's gap. The screened hybrid's depths can be a few tenths of an eV too large, as its gap is mostly wider than G₀W₀'s and lacks spin–orbit coupling. A substrate or a dielectric would narrow the gap, and make donors and acceptors shallower. A carrier spreads over the cell if its mean weight on the outer half of the atoms is over 60% of that on all. A charge that is only such a carrier isn't counted, and a method that doesn't hold a charge has no value for its levels. A defect that is positive at mid-gap acts as a donor, and one that is negative as an acceptor, while a neutral one may still be a deep trap. There two charges are given where a level lies within 0.1 eV, and a neutral defect's spread carrier counts as given up. The screening length is 2π times the in-plane polarisability. One-electron levels are Kohn–Sham eigenvalues above that method's valence band, aligned by the far atoms with no charge correction. They're among the ten bands on either side of the last filled one, less those that spread over the cell. Without spin or spin–orbit coupling each holds two electrons. HSE06's solid reservoirs have r²SCAN+rVV10's cells, which are scaled to its own minimum unless they hold layers, chains or molecules. In a limit that is rich in one of the host's elements, the monolayer sets the other's, and no further compound is considered. A method in which the monolayer is unstable against its elements has no such limits. Heights count from the bent sheet, and nearest atoms are in Å from the defect's middle, with z along the normal. Moments are Hirshfeld's. A small v is a vacancy.", "notes": ["In HSE06 and r²SCAN+rVV10 neutral Nb_ad is metastable, since the same atoms are lower as another defect, which is described at the end. No barrier between them was calculated, and no other neutral value is of that form.", "In HSE06 the level to the charge -2 lies well inside the conduction band, and isn't listed.", "In the screened hybrid the charge +2 is stable over less than 0.15 eV, which is within the method's error.", "In HSE06 the charge -1 is stable over less than 0.15 eV, which is within the method's error."], "host_values": {"lattice_constants_Å": {"HSE06": [3.287], "r²SCAN+rVV10": [3.299], "rev-vdW-DF2": [3.304]}, "bonds_in_HSE06_Å": {"W–Se": [2.52]}, "band_gap_eV": {"HSE06": 2.08, "screened hybrid": 2.58, "r²SCAN+rVV10": 1.7, "rev-vdW-DF2": 1.6, "r²SCAN+rVV10 with spin–orbit coupling": 1.41, "G₀W₀ from r²SCAN, on HSE06's structure": 2.35}, "valence_band_from_the_vacuum_eV": {"HSE06": -5.47, "screened hybrid": -5.77, "r²SCAN+rVV10": -5.34, "rev-vdW-DF2": -5.31, "r²SCAN+rVV10 with spin–orbit coupling": -5.09}, "static_screening_length_in_r²SCAN+rVV10_Å": 44.1, "formation_energy_eV_per_formula_unit": {"HSE06": -1.94, "r²SCAN+rVV10": -1.62, "rev-vdW-DF2": -1.48}}, "formation_energy_when_neutral_eV": {"caution": "Some of these results are doubtful; see the notes after them.", "from bcc Nb": {"HSE06": 4.95, "r²SCAN+rVV10": 5.05, "rev-vdW-DF2": 5.33}, "notes_on_the_results": {"caution": ["At the charge 0 the same atoms were 2.0 eV lower as another defect, in HSE06, which isn't counted."]}}, "energy_released_as_the_free_neutral_atom_joins_the_sheet_eV": {"HSE06": 1.2, "r²SCAN+rVV10": 1.71, "rev-vdW-DF2": 2.02}, "charge_with_the_Fermi_level_at_mid_gap": {"HSE06": "+1 or 0", "screened hybrid": "0", "r²SCAN+rVV10": "0", "rev-vdW-DF2": "0"}, "charges_stable_within_the_gap": {"HSE06": [1, 0, -1], "screened hybrid": [2, 1, 0, -1]}, "charge_transition_levels": [{"transition": "(+2/+1)", "caution": "Some of these results are doubtful; see the notes after them.", "from_the_vacuum_eV": {"HSE06": -5.68, "screened hybrid": -5.7, "r²SCAN+rVV10": -5.73, "rev-vdW-DF2": -5.87, "r²SCAN+rVV10 with spin–orbit coupling": -5.71}, "above_the_valence_band_eV": {"HSE06": -0.2, "screened hybrid": 0.07, "r²SCAN+rVV10": -0.39, "rev-vdW-DF2": -0.55, "r²SCAN+rVV10 with spin–orbit coupling": -0.62}, "below_the_conduction_band_eV": {"HSE06": 2.28, "screened hybrid": 2.51, "r²SCAN+rVV10": 2.09, "rev-vdW-DF2": 2.15, "r²SCAN+rVV10 with spin–orbit coupling": 2.04}, "notes_on_the_results": {"caution": ["At the charge +1 the same atoms were 1.2 eV lower as another defect, in r²SCAN+rVV10's rough search, which isn't counted."]}}, {"transition": "(+1/0)", "caution": "Some of these results are doubtful; see the notes after them.", "from_the_vacuum_eV": {"HSE06": -4.5, "screened hybrid": -4.62, "r²SCAN+rVV10": -4.7, "rev-vdW-DF2": -4.85, "r²SCAN+rVV10 with spin–orbit coupling": -4.69}, "above_the_valence_band_eV": {"HSE06": 0.98, "screened hybrid": 1.15, "r²SCAN+rVV10": 0.65, "rev-vdW-DF2": 0.47, "r²SCAN+rVV10 with spin–orbit coupling": 0.4}, "below_the_conduction_band_eV": {"HSE06": 1.1, "screened hybrid": 1.43, "r²SCAN+rVV10": 1.05, "rev-vdW-DF2": 1.13, "r²SCAN+rVV10 with spin–orbit coupling": 1.01}, "notes_on_the_results": {"caution": ["At the charge +1 the same atoms were 1.2 eV lower as another defect, in r²SCAN+rVV10's rough search, which isn't counted. At the charge 0 the same atoms were 2.0 eV lower as another defect, in HSE06, which isn't counted."]}}, {"transition": "(0/-1)", "caution": "Some of these results are doubtful; see the notes after them.", "from_the_vacuum_eV": {"HSE06": -3.48, "screened hybrid": -3.46, "r²SCAN+rVV10": -3.65, "rev-vdW-DF2": -4.18, "r²SCAN+rVV10 with spin–orbit coupling": -3.7}, "above_the_valence_band_eV": {"HSE06": 2.0, "screened hybrid": 2.3, "r²SCAN+rVV10": 1.7, "rev-vdW-DF2": 1.14, "r²SCAN+rVV10 with spin–orbit coupling": 1.39}, "below_the_conduction_band_eV": {"HSE06": 0.08, "screened hybrid": 0.27, "r²SCAN+rVV10": 0.01, "rev-vdW-DF2": 0.46, "r²SCAN+rVV10 with spin–orbit coupling": 0.02}, "notes_on_the_results": {"caution": ["At the charge 0 the same atoms were 2.0 eV lower as another defect, in HSE06, which isn't counted."]}}], "agreement_of_the_methods": "HSE06, r²SCAN+rVV10 and rev-vdW-DF2 agree on the sign of the formation energy from the elements, and span 0.38 eV, or 7% of the largest. HSE06, screened hybrid, r²SCAN+rVV10 and rev-vdW-DF2 agree on its charge at mid-gap, though a level lies close to there. From the vacuum, the 4 functionals' (+2/+1) levels span 0.19 eV, or 9% of HSE06's gap. From the vacuum, the 4 functionals' (+1/0) levels span 0.35 eV, or 17% of HSE06's gap. From the vacuum, the 4 functionals' (0/-1) levels span 0.72 eV, or 35% of HSE06's gap.", "states": [{"charge": 2, "method": "HSE06", "net_spin_μB": 3, "structure": "One Nb lies 1.71 Å beyond the sheet's outer plane of atoms, in line with a site of W along the normal, with 3 Se at 2.59 Å and 1 W at 3.37 Å.", "largest_moments_μB": ["Nb 2.61", "Se 0.07", "Se 0.07", "Se 0.07"], "Bader_charges_e": ["Nb +1.20"], "one_electron_levels_in_the_gap_eV": {"HSE06": ["1.08 (×2): up, empty, 57% on Nb, 22% on W, 21% on Se", "1.31: up, empty, 49% on Nb, 26% on W, 25% on Se", "1.60 (×2): down, empty, 42% on Nb, 29% on Se, 29% on W", "1.70 (×3): down, empty, 39% on W, 31% on Se, 30% on Nb"], "r²SCAN+rVV10 with spin–orbit coupling": ["0.42 (×2): empty", "0.70: empty", "0.91: empty", "0.95: empty", "1.04: empty", "1.08: empty", "1.12: empty"]}, "charge_correction_eV": 3.43, "nearest_atoms": ["Nb 0.00 0.00 3.40", "Se 0.00 1.95 1.69", "Se 1.69 -0.98 1.69", "Se -1.69 -0.97 1.69", "W 0.00 0.00 0.03"]}, {"charge": 1, "method": "HSE06", "net_spin_μB": 4, "structure": "One Nb lies 1.69 Å beyond the sheet's outer plane of atoms, in line with a site of W along the normal, with 3 Se at 2.60 Å and 1 W at 3.30 Å.", "largest_moments_μB": ["Nb 3.10", "Se 0.12", "Se 0.12", "Se 0.10", "W 0.09", "W 0.09", "W 0.07"], "Bader_charges_e": ["Nb +0.91"], "one_electron_levels_in_the_gap_eV": {"HSE06": ["0.39: up, filled, 57% on Nb, 23% on Se, 20% on W", "0.70: up, filled, 59% on Nb, 21% on W, 20% on Se", "1.67: up, empty, 44% on Nb, 30% on W, 26% on Se", "1.73: up, empty, 52% on Nb, 25% on W, 23% on Se", "1.95: down, empty, 68% on W, 27% on Se, 6% on Nb", "2.07: down, empty, 55% on W, 35% on Se, 9% on Nb"], "r²SCAN+rVV10 with spin–orbit coupling": ["0.27: filled", "0.39: filled", "0.80: empty", "1.10: empty", "1.24: empty", "1.32 (×2): empty"]}, "charge_correction_eV": 0.9, "nearest_atoms": ["Nb 0.00 0.00 3.40", "Se 1.72 -0.99 1.72", "Se -1.72 -1.02 1.73", "Se 0.03 2.00 1.73", "W 0.00 0.00 0.10"], "next_states_found": [{"higher_by_eV": {"HSE06": 0.43}, "net_spin_μB": 0, "structure": "One Nb lies 0.21 Å beyond the sheet's outer plane of atoms, in a hollow, with 4 Se at 2.41 (×2) and 2.71 (×2) Å and 3 W at 2.41 and 3.02 (×2) Å. Of the host's atoms, these have drawn apart: Se–W from 2.52 to 3.67 Å and Se–W from 2.52 to 3.68 Å. The sheet bends by 0.2 Å across the cell."}]}, {"charge": 0, "method": "HSE06", "net_spin_μB": 5, "structure": "One Nb lies 1.55 Å beyond the sheet's outer plane of atoms, in line with a site of W along the normal, with 3 Se at 2.53 Å and 1 W at 3.11 Å.", "largest_moments_μB": ["Nb 3.14", "W 0.32", "Se 0.17", "Se 0.17", "Se 0.17", "W 0.12", "W 0.12"], "Bader_charges_e": ["Nb +0.76"], "one_electron_levels_in_the_gap_eV": {"HSE06": ["0.23 (×2): up, filled, 56% on Nb, 22% on W, 21% on Se", "1.01 (×3): up, filled, 46% on Nb, 27% on W, 26% on Se"], "r²SCAN+rVV10 with spin–orbit coupling": ["0.04: filled", "0.14: filled", "0.69 (×3): filled", "1.37: empty"]}, "nearest_atoms": ["Nb 0.00 0.00 3.28", "Se 0.00 2.04 1.78", "Se 1.77 -1.02 1.78", "Se -1.77 -1.02 1.78", "W 0.00 0.00 0.16"], "next_states_found": [{"higher_by_eV": {"HSE06": 0.26}, "net_spin_μB": 1, "structure": "One Nb lies 0.15 Å beyond the sheet's outer plane of atoms, in a hollow, with 3 W at 2.40 and 3.02 (×2) Å and 4 Se at 2.43 (×2) and 2.71 (×2) Å. Of the host's atoms, these have drawn apart: Se–W from 2.52 to 3.70 Å (×2). The sheet bends by 0.2 Å across the cell."}, {"higher_by_eV": {"HSE06": 0.39}, "net_spin_μB": 3, "structure": "One Nb lies 1.47 Å beyond the sheet's outer plane of atoms, in line with a site of W along the normal, with 3 Se at 2.51 Å and 1 W at 3.02 Å."}]}, {"charge": -1, "method": "HSE06", "net_spin_μB": 0, "structure": "One Nb lies 1.63 Å from the sheet's middle plane, in a hollow, with 5 W at 2.39, 2.93, 2.97, 3.81 and 3.87 Å and 4 Se at 2.42, 2.46, 2.68 and 2.74 Å. Of the host's atoms, these have drawn apart: Se–W from 2.52 to 3.64 Å and Se–W from 2.52 to 3.93 Å. The sheet bends by 0.2 Å across the cell.", "Bader_charges_e": ["Nb +1.05"], "one_electron_levels_in_the_gap_eV": {"HSE06": ["0.14: filled, 56% on W, 32% on Se, 12% on Nb", "0.36: filled, 52% on W, 34% on Se, 14% on Nb", "0.94: filled, 52% on W, 32% on Se, 16% on Nb", "1.93: empty, 48% on W, 35% on Se, 17% on Nb", "2.05: empty, 64% on W, 31% on Se, 5% on Nb"], "r²SCAN+rVV10 with spin–orbit coupling": ["0.02 (×2): filled", "0.20 (×2): filled", "0.72 (×2): filled", "1.30 (×2): empty", "1.38 (×2): empty"]}, "charge_correction_eV": 0.74, "nearest_atoms": ["Nb 0.00 0.00 1.68", "W 0.22 1.15 -0.40", "Se -2.34 -0.15 2.28", "Se 2.39 -0.11 2.24", "Se 0.03 -2.67 1.90", "Se 0.04 2.74 1.56", "W 1.87 -1.74 0.25", "W -1.90 -1.86 0.36", "Se -1.67 -0.04 -1.48", "W -3.34 0.97 0.13", "Se 1.88 -0.05 -1.69", "W 3.40 0.95 0.08"], "next_states_found": [{"higher_by_eV": {"HSE06": 0.16}, "net_spin_μB": 2, "structure": "One Nb lies 0.09 Å beyond the sheet's outer plane of atoms, in a hollow, with 5 W at 2.36, 3.09 (×2) and 3.86 (×2) Å and 4 Se at 2.42 (×2), 2.71 and 2.79 Å. Of the host's atoms, these have drawn apart: Se–W from 2.52 to 3.72 Å and Se–W from 2.52 to 3.73 Å. The sheet bends by 0.2 Å across the cell."}, {"higher_by_eV": {"HSE06": 0.3}, "net_spin_μB": 4, "structure": "One Nb lies 1.48 Å beyond the sheet's outer plane of atoms, in line with a site of W along the normal, with 3 Se at 2.51 Å and 1 W at 3.01 Å."}]}], "lowest_neutral_shapes_of_the_search": [{"method": "r²SCAN+rVV10, roughly, in the small cell", "above_the_lowest_eV": 0.0, "net_spin_μB": 5, "structure": "One Nb lies 1.57 Å beyond the sheet's outer plane of atoms, in line with a site of W along the normal, with 3 Se at 2.54 Å and 1 W at 3.15 Å."}, {"method": "r²SCAN+rVV10, roughly, in the small cell", "above_the_lowest_eV": 0.23, "net_spin_μB": 1, "structure": "One Nb lies 0.13 Å beyond the sheet's outer plane of atoms, in a hollow, with 5 W at 2.41, 3.02 (×2) and 3.88 (×2) Å and 4 Se at 2.42 (×2), 2.70 and 2.73 Å. Of the host's atoms, these have drawn apart: Se–W from 2.53 to 3.73 Å and Se–W from 2.53 to 3.74 Å."}, {"method": "r²SCAN+rVV10, roughly, in the small cell", "above_the_lowest_eV": 0.4, "net_spin_μB": 5, "structure": "One Nb lies 2.06 Å beyond the sheet's outer plane of atoms, with 3 Se at 2.63 and 2.88 (×2) Å."}], "the_same_neutral_atoms_as_another_defect": {"lower_by_eV": {"HSE06": 1.96, "r²SCAN+rVV10": 2.06}, "method": "HSE06", "net_spin_μB": 1, "structure": "One Se lies 2.29 Å outwards and 0.57 Å sideways from a site of Se, with 1 Nb at 2.31 Å. From it, that site's other neighbours are 3 W at 4.10 and 4.61 (×2) Å. One Nb lies 0.38 Å outwards and 0.72 Å sideways from a site of Se, with 5 Se at 2.31, 2.66 (×2) and 3.36 (×2) Å and 4 W at 2.70 (×2), 3.19 and 3.67 Å."}, "run_times": ["r²SCAN+rVV10 single point in our DFT code (48 atoms): 18 s on 4 vCPUs (AMD EPYC).", "r²SCAN+rVV10 rough relaxations of the search, up to eight in turn, in our DFT code, 19 runs (49 atoms): 109 to 7,413 s each on 4 vCPUs (AMD EPYC 9755).", "relaxations with a learned potential, and not DFT (49 atoms): 5 s on one shared H100.", "relaxations with the learned potential PET-MAD, and not DFT (49 atoms): 74 s on 16 vCPUs (Intel Xeon).", "r²SCAN+rVV10 single point in our DFT code, 7 runs (108 to 109 atoms): 36 to 202 s each on 16 vCPUs (AMD EPYC, AMD EPYC 9755, Intel Xeon 6975P-C).", "r²SCAN+rVV10 relaxation in our DFT code, 15 runs (109 atoms): 170 to 681 s each on 16 vCPUs (AMD EPYC 9755, Intel Xeon 6975P-C, Intel Xeon Platinum 8259CL).", "HSE06 single point in our DFT code (108 atoms): 14 s on one H200.", "HSE06 relaxation in our DFT code, 17 runs (109 atoms): 14 to 38 s each on one H100.", "r²SCAN+rVV10 search for a lower electronic state in our DFT code, 7 runs (109 atoms): 351 to 687 s each on 16 vCPUs (AMD EPYC 9755, Intel Xeon 6975P-C).", "HSE06 search for a lower electronic state in our DFT code, 6 runs (109 atoms): 41 to 88 s each on one H100.", "screened hybrid single point in our DFT code (108 atoms): 24 s on one H100.", "screened hybrid single point with a search for a lower electronic state in our DFT code, 4 runs (109 atoms): 57 to 177 s each on one H100.", "rev-vdW-DF2 single point in our DFT code (108 atoms): 27 s on 16 vCPUs (AMD EPYC).", "rev-vdW-DF2 relaxation with a search for a lower electronic state in our DFT code, 5 runs (109 atoms): 113 to 415 s each on 16 vCPUs (AMD EPYC 9755).", "r²SCAN+rVV10 spin–orbit single point in our DFT code (108 atoms): 14 s on one H100.", "r²SCAN+rVV10 spin–orbit single point with a search for a lower electronic state in our DFT code, 5 runs (109 atoms): 22 to 146 s each on one H100.", "screened hybrid single point with a search for a lower electronic state in our DFT code (109 atoms): 4,479 s on 32 vCPUs (AMD EPYC 9755)."]}